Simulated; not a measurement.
{"material": "amorphous Ge₂₆As₅Te₄₄Se₂₅", "family": "infrared chalcogenide glasses", "design": {"base": "Te", "second": "As", "second_percent": 5, "third": "Ge", "third_percent": 26, "fourth": "Se", "fourth_percent": 25}, "nominal_atomic_percent": {"As": 5.0, "Ge": 26.0, "Se": 25.0, "Te": 44.0}, "method": "One cell of this glass, which learned potentials quenched from the melt and DFT then relaxed. One cell's values scatter about the glass's. The melts were cooled under a load, which was chosen to bring six trial glasses near their measured densities. So fast a quench leaves more disorder than a real glass has, and the composition may really crystallise or unmix. VASP then calculated the cells in r²SCAN+rVV10 at one k-point, without spin. A cell counts as relaxed if no force is over 0.15 eV/Å. A learned potential proposes how the ions follow a strain or a field, and directions in which it slides are pinned. That can leave one cell's modulus a fifth too high. The moduli are Voigt's averages, an upper bound. Neighbours are counted within 0.4 Å of the sum of their covalent radii but not across four-membered rings, and their means are over the atoms. The mean bond length averages each kind of bond's median. The formation energy is from the elements' crystals and molecules, whose runs had their own cutoff and k-meshes, with no correction. The electrons' responses are plain r²SCAN's. The spectrum is of independent electrons on a finer mesh, with the empty bands raised by HSE06's shift. Tauc's line is fitted where α is 100,000 to 400,000 per cm. The index is at 1550 nm, from that spectrum alone. The index leaves out the defects' absorption, below the Tauc gap or under 0.25 eV in r²SCAN. A nearly gapless cell's index can be a fifth from the others'.", "check_against_measurements": {"summary": "Against measurements on chalcogenide films and glasses, this method's mean error, and its root-mean-square error in a change, were: density 3% low and 4% (32 cases, and 1 with no value); Young's modulus 14% low and 20% (32 cases); index 7% high and 11% (18 cases); dielectric constant κ 4% high and 24% (8 cases, and 2 with no value); Tauc gap 22% low and 29% (27 cases). Over amorphous materials of all sorts, they were 1% high and 2% for 50 bond lengths, and 1% high and 13% for 53 coordination numbers. Between like materials the Tauc gap did no better than predicting no change. There were too few cases to judge dielectric constant κ. No formation energy or thermal conductivity was compared.", "properties": {"density": {"bar": "met", "least_change_taken_as_resolved": "10%"}, "Young's modulus": {"bar": "missed, with an error in a change of 20%, against a bar of 13% and 44% for predicting no change", "least_change_taken_as_resolved": "22%"}, "refractive index": {"bar": "missed, with an error in a change of 11%, against a bar of 3.5% and 22% for predicting no change", "least_change_taken_as_resolved": "13%"}, "mean bond length": {"bar": "missed, with an error in a change of 2.7% among films, against a bar of 2% and 22% for predicting no change", "least_change_taken_as_resolved": "4%"}, "mean coordination number": {"bar": "missed, with an error in a change of 13% (15% among films), against a bar of 10% and 69% for predicting no change", "least_change_taken_as_resolved": "17%"}}, "failed": {"Tauc gap, between like materials": "an error in a change of 29%, against a bar of 9% and 24% for predicting no change"}}, "atoms_in_the_cell": {"As": 6, "Ge": 26, "Se": 25, "Te": 44}, "density_g_per_cm3": 4.9, "youngs_modulus_gpa": 16.868, "mean_coordination": 2.554, "mean_bond_length_angstrom": 2.549, "formation_energy_ev_per_atom": -0.024, "bulk_modulus_gpa": 13.669, "shear_modulus_gpa": 6.516, "failures": [], "structure_from_the_learned_potential": {"cubic_cell_side_angstrom": 14.855, "positions_angstrom": {"As": [[11.688, 9.236, 5.865], [1.852, 12.409, 9.666], [10.687, 1.737, 12.769], [13.034, 9.745, 14.254], [1.895, 7.041, 8.345], [12.274, 9.506, 11.911]], "Ge": [[11.121, 4.524, 0.428], [7.058, 0.448, 14.117], [9.806, 13.673, 7.081], [5.085, 7.384, 6.356], [2.468, 0.459, 5.984], [3.296, 12.873, 7.73], [2.706, 0.37, 2.538], [10.021, 10.761, 8.573], [13.789, 11.328, 8.685], [10.878, 1.218, 4.248], [14.056, 2.828, 13.146], [7.673, 5.998, 9.085], [8.638, 8.771, 11.515], [3.873, 5.856, 9.285], [3.65, 13.762, 14.812], [6.648, 12.193, 1.904], [8.523, 9.45, 1.666], [0.066, 2.283, 4.161], [1.383, 10.603, 0.213], [0.827, 8.855, 6.204], [14.224, 4.638, 9.934], [2.492, 3.45, 11.676], [11.673, 7.122, 3.137], [14.829, 14.317, 14.336], [1.974, 6.017, 4.323], [8.149, 0.396, 2.968]], "Se": [[10.116, 10.163, 12.73], [0.54, 1.782, 6.42], [3.903, 5.345, 11.582], [0.702, 7.921, 3.808], [11.642, 14.342, 5.651], [13.137, 11.617, 11.22], [12.367, 6.97, 5.416], [0.202, 6.867, 10.061], [6.544, 1.266, 1.451], [3.058, 1.183, 0.31], [10.367, 0.399, 2.043], [3.876, 1.404, 4.311], [1.275, 3.909, 13.655], [0.354, 9.129, 13.511], [12.773, 4.293, 11.78], [1.158, 10.208, 9.04], [8.755, 11.562, 0.68], [3.536, 12.988, 2.206], [0.344, 0.259, 2.95], [3.763, 0.378, 7.945], [1.194, 3.127, 9.688], [9.245, 11.428, 6.414], [7.441, 13.286, 3.975], [7.999, 10.002, 9.588], [14.841, 13.636, 8.885]], "Te": [[13.828, 10.903, 5.651], [3.527, 9.576, 5.723], [9.19, 3.611, 13.822], [10.961, 13.072, 9.374], [10.908, 9.546, 2.672], [13.77, 6.789, 1.624], [12.999, 2.668, 0.672], [4.41, 6.807, 3.648], [5.469, 11.499, 7.681], [7.617, 0.25, 7.266], [5.698, 7.726, 9.313], [4.743, 5.273, 14.835], [5.765, 13.129, 13.502], [6.267, 2.366, 12.517], [3.887, 1.212, 11.646], [6.762, 13.415, 9.279], [6.566, 8.721, 13.106], [9.453, 6.366, 10.954], [1.509, 5.012, 6.695], [1.847, 12.573, 13.311], [1.983, 12.829, 5.486], [11.727, 1.86, 8.631], [4.638, 4.001, 7.631], [3.567, 9.399, 0.943], [2.549, 6.863, 0.17], [7.586, 8.307, 5.669], [12.734, 12.546, 14.109], [8.626, 5.932, 6.695], [1.372, 4.047, 2.737], [8.541, 2.236, 4.806], [12.644, 12.702, 2.073], [8.041, 7.37, 0.127], [12.111, 6.723, 14.283], [0.015, 11.024, 2.45], [14.376, 0.56, 11.928], [9.854, 5.329, 2.587], [12.504, 3.245, 4.147], [9.591, 1.915, 10.361], [6.822, 3.535, 9.254], [9.427, 14.401, 13.576], [12.527, 4.395, 7.989], [5.406, 4.472, 2.594], [6.474, 9.807, 3.224], [11.75, 8.813, 8.504]]}}, "structure_relaxed_by_dft": {"cubic_cell_side_angstrom": 14.984, "positions_angstrom": {"As": [[11.756, 9.29, 5.829], [1.813, 12.481, 9.66], [10.787, 1.666, 12.82], [13.107, 9.825, 14.409], [1.934, 7.008, 8.318], [12.299, 9.61, 12.078]], "Ge": [[11.289, 4.513, 0.294], [7.059, 0.49, 14.239], [9.911, 13.774, 7.043], [5.115, 7.463, 6.474], [2.402, 0.378, 5.973], [3.295, 12.928, 7.734], [2.656, 0.344, 2.519], [10.078, 10.901, 8.618], [13.88, 11.205, 8.868], [11.054, 1.17, 4.24], [14.188, 2.77, 13.156], [7.81, 6.342, 9.409], [8.686, 9.064, 11.75], [3.94, 5.903, 9.411], [3.654, 13.882, 14.915], [6.676, 12.441, 1.907], [8.48, 9.617, 1.701], [0.058, 2.3, 4.184], [1.356, 10.667, 0.227], [0.955, 8.937, 6.394], [14.407, 4.613, 9.967], [2.525, 3.515, 11.791], [11.661, 7.178, 3.095], [14.963, 14.452, 14.472], [1.987, 5.996, 4.441], [8.27, 0.352, 3.004]], "Se": [[10.208, 10.456, 12.903], [0.464, 1.692, 6.438], [3.896, 5.449, 11.735], [0.591, 7.856, 4.102], [11.815, 14.437, 5.687], [13.325, 11.614, 11.276], [12.278, 6.951, 5.41], [0.231, 6.868, 10.034], [6.646, 1.242, 1.491], [3.042, 1.173, 0.303], [10.492, 0.328, 2.053], [3.829, 1.356, 4.311], [1.222, 3.898, 13.73], [0.29, 9.213, 13.638], [12.909, 4.216, 11.759], [1.158, 10.217, 9.091], [8.79, 11.706, 0.694], [3.475, 13.09, 2.179], [0.293, 0.283, 2.915], [3.638, 0.324, 7.975], [1.267, 3.104, 9.795], [9.321, 11.502, 6.427], [7.59, 13.377, 4.036], [8.095, 10.123, 9.686], [14.815, 13.507, 8.811]], "Te": [[13.942, 10.831, 5.633], [3.538, 9.672, 5.744], [9.349, 3.607, 13.81], [11.128, 13.188, 9.308], [10.896, 9.616, 2.726], [13.849, 6.813, 1.738], [13.135, 2.637, 0.558], [4.395, 6.893, 3.712], [5.537, 11.672, 7.779], [7.758, 0.294, 7.31], [5.67, 7.886, 9.467], [4.674, 5.239, 0.003], [5.774, 13.313, 13.564], [6.315, 2.475, 12.705], [4.014, 1.361, 11.649], [6.814, 13.639, 9.327], [6.58, 9.02, 13.295], [9.48, 6.617, 11.409], [1.59, 4.91, 6.795], [1.818, 12.655, 13.449], [2.006, 12.85, 5.454], [11.914, 1.837, 8.679], [4.87, 4.123, 7.719], [3.55, 9.475, 0.954], [2.545, 6.877, 0.3], [7.614, 8.351, 5.645], [12.821, 12.651, 14.444], [9.241, 6.767, 7.286], [1.417, 4.052, 2.807], [8.745, 2.208, 4.82], [12.803, 12.735, 2.227], [7.994, 7.542, 0.141], [12.515, 6.615, 14.325], [14.957, 10.91, 2.478], [14.45, 0.451, 12.026], [9.937, 5.34, 2.38], [12.625, 3.22, 4.089], [9.761, 1.928, 10.384], [7.099, 3.828, 9.31], [9.385, 14.545, 13.595], [12.707, 4.381, 8.029], [5.464, 4.602, 2.67], [6.396, 10.009, 3.183], [11.894, 8.95, 8.524]]}}, "run_times": ["melt and quench on a learned NEP in LAMMPS, and an anneal on PET-MAD-S 1.6, 6 runs (99 to 101 atoms): 901 to 1,135 s each on 4 vCPUs (AMD EPYC).", "r²SCAN+rVV10 relaxation in VASP, 6 runs (99 to 101 atoms): 585 to 2,049 s each on 16 vCPUs (AMD EPYC, Intel Xeon).", "r²SCAN response to a field in VASP, with no result: 107 s on 16 vCPUs (AMD EPYC).", "r²SCAN+rVV10 elastic constants in VASP, 6 runs (99 to 101 atoms): 821 to 1,575 s each on 16 vCPUs (AMD EPYC, Intel Xeon).", "HSE06 levels in VASP, 4 runs (99 to 101 atoms): 235 to 271 s each on 16 vCPUs (AMD EPYC).", "r²SCAN optical spectrum in VASP, 4 runs (99 to 101 atoms): 441 to 905 s each on 16 vCPUs (AMD EPYC, Intel Xeon).", "r²SCAN response to a field in VASP, 3 runs (99 to 101 atoms): 1,669 to 3,100 s each on 16 vCPUs (Intel Xeon).", "r²SCAN+rVV10 force constants in VASP, 3 runs (99 to 101 atoms): 530 to 949 s each on 16 vCPUs (AMD EPYC, Intel Xeon)."]}